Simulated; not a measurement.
{"formula": "Sr2MnGaO5", "space_group": "Ima2", "property": "surface energy and band edges", "of": {"face": "(1 1 0)", "terminations": ["half a plane of Mn, with SrO at 0.53 Å beneath it as cut", "half a plane of Mn, with SrO at 0.53 Å beneath it as cut"]}, "method": {"name": "r²SCAN+U (U = 1.7 eV on Mn) on a slab, with HSE06 for the band edges that are marked so", "program": "dft", "known_error": "Magnets with a gap are untested, and on ten faces of other crystals ionisation energies were on average 0.8 eV too low in r²SCAN and 0.4 eV off in HSE06, and up to 1.7 and 1.1 too low. No slab in those tests had a U."}, "notes": ["The slab was started in the crystal's magnetic order, and no other was tried at the face.", "The band edges are the crystal's own, and leave out the face's states in the gap, which either side may hold.", "The moments are sizes, for each element's outermost atoms, however deep those lie. Each is within a sphere whose radius is about 0.4 of its atom's shortest bond, so a change in that bond at the face changes the value by that alone.", "The cut leaves half of one plane on each side, and a face that ends in a whole plane can have very different values.", "The cut breaks 17.3 Sr–O (2.51 to 2.67 Å) and 6.5 Mn–O (1.92 to 2.39 Å) bonds per nm², for the two new faces together.", "The slab's two sides end in the same planes, but their atoms may lie differently, so its energy and stress are their means, and any pair of numbers has one for each.", "The slab is bare and stoichiometric. A learned potential (PET-OMat) chose its cut and starting positions, from which r²SCAN+U relaxed it, with its middle held. A reconstruction may have been missed.", "The remaining notes are on the crystal's structure and ground state.", "In our tests on oxides, the gap in r²SCAN with a U missed measured ones by 0.5 eV on average, and was about as often too wide as too narrow.", "r²SCAN+U can choose the wrong magnetic order, or give one to a crystal that really has none."], "caution": "Some of these results are doubtful; see the notes after them.", "structure": {"cell": {"a": 16.33, "b": 5.498, "c": 5.355}, "sites": [["Sr", "8c", 0.1122, 0.0134, 0], ["Mn", "4a", 0, 0, 0.5027], ["Ga", "4b", 0.25, 0.5695, 0.9601], ["O", "4b", 0.25, 0.6222, 0.6119], ["O", "8c", 0.0049, 0.7484, 0.7517], ["O", "8c", 0.1457, 0.0423, 0.5196]], "relaxed_in": "r²SCAN+U (U = 1.7 eV on Mn)", "starting_structure": "a measured one from the Crystallography Open Database", "slab": {"atoms": 108, "thickness_A": 15.6, "surface_cell": {"a": 9.02, "b": 10.71, "gamma": 107.3}}}, "values": {"mean_surface_energy_J_per_m2": 1.15, "ionisation_energy_eV": [4.46, 4.42], "electron_affinity_eV": [2.97, 2.92], "ionisation_energy_hse06_eV": [5.15, 5.1], "electron_affinity_hse06_eV": [2.28, 2.23], "filled_surface_states_above_valence_top_eV": 0.31, "mean_tensile_surface_stress_averaged_over_directions_N_per_m": 0.6, "outer_atoms_move_out_from_slab_middle_A": [{"Mn": -0.38}, {"Mn": -0.36}], "moment_within_spheres_of_topmost_atoms_μB": [{"Mn": 3.71}, {"Mn": 3.69}], "their_moment_within_spheres_in_the_crystal_μB": [{"Mn": 3.26}, {"Mn": 3.26}]}, "ground_state": {"method": "r²SCAN+U", "program": "dft", "energy_above_hull_meV_per_atom": 0, "magnetic_order": "antiferromagnetic"}, "notes_on_the_results": {"notes": ["In HSE06 the crystal and the slab may have their open shells in different states, so its band edges are less sure.", "In the slab's middle, the orbitals that have a U started from the crystal's own filling. Near its faces they went on from a thinner slab's, which had started from that too. The free atoms were slightly shaken. Some or all of the outer Mn ions ended in another filling than the crystal's. The outer ions' other fillings weren't searched, and one may lie lower.", "Another cut of this face gives 1.3 J/m².", "The remaining notes are on the crystal's structure and ground state.", "Against the structure on which the magnetic orders were first compared, the lowest one's relaxation strains the crystal by up to 2.2% and shifts atoms by up to 0.06 Å."]}, "run_times": {"this_property": ["The learned potential PET-OMat, first guess at the structure, which DFT may not use (18 atoms): 8 s on 4 vCPUs (Intel Xeon).", "The learned potential PET-OMat, screening and relaxations of candidate slabs, 5 runs (at most 96 atoms): from 61 s (1 face) to 3.2 min (12 faces) on 16 vCPUs, summing to 9.6 min.", "r²SCAN+U single point, 31 runs (spin-polarised): from 40 s (36 atoms, 30 k-points) to 15 min (90 atoms, 55 k-points, cell with vacuum) on 16 vCPUs (AMD EPYC), summing to 2.1 h.", "r²SCAN+U single point, 4 runs (18 atoms, spin-polarised): from 41 s (48 k-points) to 68 s (56 k-points) on 4 vCPUs (AMD EPYC), summing to 3.8 min.", "r²SCAN+U single point, 4 runs (spin-polarised, cell with vacuum): from 8.7 min (72 atoms, 60 k-points) to 13 min (90 atoms, 55 k-points) on 32 vCPUs (AMD EPYC), summing to 45 min.", "r²SCAN+U relaxation in a fixed cell, 20 runs (spin-polarised): from 24 s (18 atoms, 56 k-points, 5 steps) to 39 min (90 atoms, 28 k-points, cell with vacuum, 16 steps) on 16 vCPUs (AMD EPYC), summing to 2.3 h.", "HSE06 single point with band energies (18 atoms, 32 k-points, bands at 3 k-points, spin-polarised): 76 s on 16 vCPUs (AMD EPYC).", "r²SCAN+U single point with band energies (18 atoms, 32 k-points, bands at 1 k-point, spin-polarised): 26 s on 4 vCPUs (AMD EPYC).", "r²SCAN+U single point with band energies, 2 runs (108 atoms, spin-polarised, cell with vacuum): 5.9 min (6 k-points, bands at 14 k-points) and 12 min (12 k-points, bands at 22 k-points) on 16 vCPUs (AMD EPYC).", "HSE06 single point (36 atoms, 16 k-points, spin-polarised, cell with vacuum): 55 min on 16 vCPUs (AMD EPYC).", "HSE06 single point, 2 runs (72 atoms, spin-polarised, cell with vacuum): 63 min (3 k-points) and 88 min (4 k-points) on 32 vCPUs (AMD EPYC).", "HSE06 single point, unfinished, 2 runs (54 atoms, 8 k-points, spin-polarised, cell with vacuum): 10 to 20 h each on 16 vCPUs (AMD EPYC).", "Together these used 678 vCPU-hours.", "These runs were for 8 cuts of its faces together."]}}